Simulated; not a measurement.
{"formula": "YPd5Al", "space_group": "P4/mmm", "property": "Bader charges", "method": {"name": "r²SCAN, with Bader's analysis of the density", "program": "our DFT code", "known_error": "In our tests on over 100 crystals, our DFT code's and VASP's mean charges of an element differed by 0.01 e in the median, and by about 0.3 e at most, in perchlorates, where our DFT code's match a calculation with all the electrons."}, "notes": ["Sites are numbered by element in the order of the structure's list, and are given only where an element's atoms differ by 0.05 e or more.", "A Bader charge is not an oxidation state: in a salt it's usually smaller, and in an alloy it also counts how the atoms share the space.", "Our own script averages the atoms' charges, and gives any maximum of the density on a bond between two like atoms of a non-metal or metalloid to those atoms.", "Electrons between the atoms, as in an electride, count as an atom's unless the density has a maximum there."], "values": {"mean_charges_e": {"Y": 1.73, "Pd": -0.74, "Al": 1.98}, "charges_of_unlike_sites_e": {"Pd1": -0.58, "Pd2": -0.78}, "mean_basin_volumes_Å3": {"Y": 13.2, "Pd": 19.7, "Al": 5.7}}, "structure": {"cell": {"a": 4.08, "c": 7.051}, "sites": [["Y", "1a", 0, 0, 0], ["Pd", "1c", 0.5, 0.5, 0], ["Pd", "4i", 0, 0.5, 0.2942], ["Al", "1d", 0.5, 0.5, 0.5]], "relaxed_in": "r²SCAN", "starting_structure": "a calculated one from the Alexandria database"}, "ground_state": {"method": "r²SCAN", "program": "our DFT code", "energy_above_hull_meV_per_atom": 75, "magnetic_order": "none"}, "run_times": {"this_property": ["Our DFT code, r²SCAN single point with Bader charges (7 atoms, 720 k-points): 17 s on 4 vCPUs (AMD EPYC)."]}}